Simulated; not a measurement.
{"formula": "C11H11N3O", "space_group": "P-1", "property": "band gap", "method": {"name": "HSE06, without phonons or spin–orbit coupling, but for the values that name the coupling", "program": "dft", "known_error": "In our tests on crystals of molecules or rare-gas atoms, HSE06's gap was 2 to 4.6 eV narrower than our G₀W₀'s and 3.8 narrower than one measured band gap, though 0.3 above one edge of absorption."}, "notes": ["HSE06's band edges were sought on its k-mesh, at points where the ground state's bands lie at or near their edges, and where its own levels pointed to a narrower gap. So a place that symmetry doesn't fix is usually taken from those bands, and is only rough.", "Coordinates of k are in the reciprocal axes of the conventional cell."], "values": {"band_gap_eV": 4.56, "gap_type": "indirect", "valence_top_at": "near k = (0.02, −0.29, 0.05)", "conduction_bottom_at": "zone-boundary point k = (0.5, 0.5, 0)", "least_direct_gap_eV": 4.64, "least_direct_gap_at": "near k = (0.15, 0.26, −0.08)", "band_gap_with_spin_orbit_eV": 4.56}, "structure": {"cell": {"a": 7.737, "b": 7.949, "c": 8.711, "alpha": 78.22, "beta": 74.02, "gamma": 68.42}, "sites": [["C", "2i", 0.0334, 0.25, 0.4222], ["C", "2i", 0.0481, 0.4106, 0.2984], ["C", "2i", 0.0851, 0.7097, 0.0761], ["C", "2i", 0.0903, 0.3189, 0.8722], ["C", "2i", 0.1083, 0.4677, 0.7597], ["C", "2i", 0.2239, 0.4384, 0.2425], ["C", "2i", 0.242, 0.5881, 0.1331], ["C", "2i", 0.2633, 0.1924, 0.9301], ["C", "2i", 0.2982, 0.7606, 0.4647], ["C", "2i", 0.3061, 0.8916, 0.6612], ["C", "2i", 0.4169, 0.8184, 0.5182], ["H", "2i", 0.0201, 0.2805, 0.5426], ["H", "2i", 0.1012, 0.8259, -0.0084], ["H", "2i", 0.1079, 0.0794, 0.1297], ["H", "2i", 0.1621, 0.1323, 0.3966], ["H", "2i", 0.2462, 0.4868, 0.7208], ["H", "2i", 0.3474, 0.3428, 0.2854], ["H", "2i", 0.3206, 0.6972, 0.3596], ["H", "2i", 0.3576, 0.9783, 0.094], ["H", "2i", 0.3445, 0.9524, 0.7414], ["H", "2i", 0.3782, 0.6111, 0.093], ["H", "2i", 0.439, 0.1896, 0.5412], ["O", "2i", 0.4238, 0.1984, 0.8566], ["N", "2i", 0.1295, 0.8012, 0.5719], ["N", "2i", 0.1312, 0.881, 0.6936], ["N", "2i", 0.2388, 0.0704, 0.0577]], "relaxed_in": "r²SCAN+rVV10", "starting_structure": "a measured one from the Crystallography Open Database"}, "ground_state": {"method": "r²SCAN+rVV10", "program": "dft", "energy_above_hull_meV_per_atom": 191, "band_gap_eV": 3.73, "magnetic_order": "none"}, "notes_on_the_results": {"notes": ["Spin–orbit coupling doesn't change the gap in r²SCAN on this structure, and so is taken not to change HSE06's."]}, "run_times": {"this_property": ["HSE06 single point with band energies (52 atoms, 12 k-points, bands at 9 k-points): 28 s on 16 vCPUs (Intel Xeon).", "r²SCAN single point, 2 runs (52 atoms): 9 s (3×3×3 k-mesh) and 17 s (100 k-points) on 16 vCPUs (Intel Xeon).", "r²SCAN single point with band energies, 3 runs (52 atoms, 3×3×3 k-mesh): from 19 s (bands at 60 k-points) to 26 s (bands at 76 k-points) on 16 vCPUs (Intel Xeon), summing to 66 s.", "r²SCAN+SOC single point with band energies (52 atoms, 3×3×3 k-mesh, with a search for the band edges over many further k-points): 29 s on 16 vCPUs (Intel Xeon).", "Together these used 40 vCPU-minutes.", "Of these, the runs added for a study of the band edges with spin–orbit coupling (methods run: r²SCAN, r²SCAN+SOC) used 32 vCPU-minutes.", "A calculation may also rest on runs that weren't added for it."]}}